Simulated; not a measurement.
{"formula": "NiIr2Zn5", "space_group": "I4/mmm", "property": "plasma frequency and Fermi velocity", "method": {"name": "r²SCAN", "program": "The DFT code and BoltzTraP2 26.3.1", "known_error": "In our tests on 28 metals, its plasma frequencies missed the measured ones by 13% in the median and were mostly too high, most of all in the magnets Fe and FeSn, at 1.7 and 2.6 times the measured."}, "notes": ["BoltzTraP2 interpolated the bands from 1183 irreducible k-points. The sums over the Fermi surface are at 300 K, without spin–orbit coupling. The plasma frequency is Drude's, unscreened. All electrons are taken to have one mean free path λ, which isn't calculated. Correlations that make electrons heavier are left out.", "These are the figures of the magnetic order that is given, and can change much with that order."], "caution": "The crystal's structure or ground state is in some doubt; see the notes after the results.", "structure": {"cell": {"a": 5.862, "c": 6.122}, "sites": [["Ni", "2a", 0, 0, 0], ["Ir", "4c", 0, 0.5, 0], ["Zn", "2b", 0, 0, 0.5], ["Zn", "8f", 0.25, 0.25, 0.25]], "relaxed_in": "r²SCAN", "starting_structure": "a calculated one from the Alexandria database"}, "values": {"plasma_frequency_eV": 4.38, "rms_fermi_velocity_1e5_m_per_s": 5.74, "resistivity_times_mean_free_path_1e-16_ohm_m2": 16.0, "lowest_plasma_frequency_eV": 3.72, "highest_plasma_frequency_eV": 4.67, "resistivity_times_mean_free_path_along_best_axis_1e-16_ohm_m2": 14.0, "resistivity_times_mean_free_path_along_worst_axis_1e-16_ohm_m2": 22.5, "spin_polarisation_of_current_percent": 8}, "ground_state": {"method": "r²SCAN", "program": "dft", "energy_above_hull_meV_per_atom": 56, "magnetic_order": "ferromagnetic"}, "notes_on_the_results": {"notes": ["The plasma frequency is 4.67 eV in the ab plane and 3.72 along c, with a root mean square of 4.38.", "The resistivity times λ is 14.0 × 10⁻¹⁶ Ω m² in the ab plane and 22.5 along c, with a harmonic mean of 16.0.", "The mean plasma frequency is 3.22 eV for the majority spin and 2.96 eV for the minority spin, which add in squares. In these sums the two spins have 0.14 and 0.16 states per eV and atom, with root-mean-square velocities of 6.18 and 5.33 × 10⁵ m/s. With one relaxation time, the current's spin polarisation is 8%, in favour of the majority spin.", "The remaining notes are on the crystal's structure and ground state.", "DFT often gives a metal weak moments that the real one lacks, so this one's may not be real."]}, "run_times": {"this_property": ["r²SCAN single point with band energies, 8 runs (8 atoms, 864 k-points, spin-polarised): from 10 s (bands at 75 k-points) to 27 s (bands at 592 k-points) on 16 vCPUs (AMD EPYC), summing to 2.7 min.", "BoltzTraP2, band interpolation and Boltzmann transport, 4 runs (8 atoms, 10 bands): from 12 s (453 irreducible k-points) to 17 s (1,183 irreducible k-points) on 4 vCPUs (AMD EPYC), summing to 56 s.", "Together these used 47 vCPU-minutes."]}}